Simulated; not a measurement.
{"material": "amorphous Sn₄₅Ga₃₈In₁₇ oxide", "family": "amorphous oxide semiconductors", "design": {"base": "Sn", "second": "In", "second_percent": 17, "third": "Ga", "third_percent": 38, "fourth": null, "fourth_percent": 0}, "nominal_atomic_percent": {"Ga": 13.94, "In": 6.24, "O": 63.3, "Sn": 16.51}, "method": "One cell of this glass, which learned potentials quenched from the melt and DFT then relaxed. One cell's values scatter about the glass's. Springs kept the hot anions from pairing. So fast a quench leaves more disorder than a real glass has, and the composition may really crystallise or unmix. VASP then calculated the cells in r²SCAN+rVV10 at one k-point, without spin. A cell counts as relaxed if no force is over 0.15 eV/Å. A learned potential proposes how the ions follow a strain or a field, and directions in which it slides are pinned. That can leave one cell's modulus a fifth too high. The moduli are Voigt's averages, an upper bound. Neighbours are counted within 1.32 times the cation's usual distance to its three nearest anions, and their means are over the cations. The mean bond length averages each kind of bond's median. The formation energy is from the elements' crystals and molecules, whose runs had their own cutoff and k-meshes, with no correction. The electrons' responses are plain r²SCAN's. ε∞ is from our DFT code, by perturbation theory on a 3×3×3 mesh, with the cells as VASP had relaxed them. The ions' part of κ is VASP's, with Born charges from a finite field at one k-point. The spectrum is VASP's, of independent electrons on a 3×3×3 mesh, with the empty bands raised by HSE06's shift. Tauc's line is fitted where α is 30,000 to 200,000 per cm, and no gap is given where it ends well below the cells' lowest transitions. The index is at 633 nm, from our DFT code's ε∞, with that spectrum's dispersion.", "check_against_measurements": {"summary": "Against measurements on dense films and bulk glasses of oxides and oxynitrides, this method's mean error, and its root-mean-square error in a change, were: density 1% low and 5% (45 cases); Young's modulus 18% low and 21% (29 cases); index 1% high and 3% (34 cases); dielectric constant κ 3% low and 37% (76 cases); Tauc gap 13% low and 23% (31 cases, and 1 with no value). Over amorphous materials of all sorts, they were 1% high and 2% for 50 bond lengths, and 1% high and 13% for 53 coordination numbers. No formation energy or thermal conductivity was compared. Those cases had ε∞ from VASP's finite field at one k-point, so the index and κ with our DFT code's ε∞ haven't been compared with measurements.", "properties": {"density": {"bar": "met", "least_change_taken_as_resolved": "12%"}, "Young's modulus": {"bar": "missed, with an error in a change of 21% (23% among films), against a bar of 11% and 64% for predicting no change", "least_change_taken_as_resolved": "26%"}, "refractive index": {"bar": "missed, with an error in a change of 4.1% among films, against a bar of 3.5% and 19% for predicting no change", "least_change_taken_as_resolved": "7%"}, "dielectric constant κ": {"bar": "missed, with an error in a change of 37% (45% among films), against a bar of 15% and 90% for predicting no change", "least_change_taken_as_resolved": "57%"}, "mean bond length": {"bar": "missed, with an error in a change of 2.7% among films, against a bar of 2% and 22% for predicting no change", "least_change_taken_as_resolved": "4%"}, "mean coordination number": {"bar": "missed, with an error in a change of 13% (15% among films), against a bar of 10% and 69% for predicting no change", "least_change_taken_as_resolved": "17%"}}}, "atoms_in_the_cell": {"Ga": 14, "In": 6, "O": 64, "Sn": 17}, "density_g_per_cm3": 6.271, "youngs_modulus_gpa": 132.217, "mean_coordination": 5.486, "mean_bond_length_angstrom": 2.03, "formation_energy_ev_per_atom": -1.84, "static_dielectric_constant": 13.695, "refractive_index": 2.083, "bulk_modulus_gpa": 114.826, "shear_modulus_gpa": 50.538, "electronic_dielectric_constant": 4.145, "hse06_gap_between_levels_at_gamma_ev": 2.498, "failures": [], "structure_from_the_learned_potential": {"cubic_cell_side_angstrom": 10.792, "positions_angstrom": {"Ga": [[6.32, 7.317, 4.08], [0.094, 10.039, 9.43], [8.316, 10.767, 8.497], [0.458, 6.04, 2.768], [7.164, 3.018, 8.425], [10.581, 4.646, 5.869], [6.246, 10.296, 4.411], [4.396, 7.474, 10.256], [6.566, 8.221, 8.596], [5.091, 5.13, 2.457], [2.285, 0.029, 0.902], [10.444, 9.237, 2.867], [10.085, 3.098, 8.335], [1.183, 7.756, 5.442]], "In": [[3.217, 4.903, 4.928], [8.05, 4.769, 3.626], [3.214, 7.672, 2.972], [3.73, 1.816, 6.808], [0.322, 0.569, 6.629], [6.222, 5.354, 6.788]], "O": [[8.161, 1.553, 7.67], [6.364, 7.226, 10.127], [9.481, 9.942, 7.323], [5.36, 2.297, 8.674], [4.524, 0.29, 4.834], [0.92, 10.696, 2.969], [7.321, 8.863, 5.053], [1.303, 1.667, 0.885], [8.337, 4.582, 1.552], [0.944, 9.718, 0.291], [3.368, 9.893, 2.103], [0.46, 4.484, 1.654], [4.279, 3.057, 5.295], [4.654, 6.315, 3.949], [4.611, 7.502, 1.345], [9.355, 1.985, 1.346], [4.174, 5.404, 6.746], [9.736, 0.644, 5.052], [3.183, 3.375, 0.241], [10.464, 7.226, 6.65], [2.968, 3.316, 8.338], [1.716, 6.444, 4.16], [9.069, 5.815, 10.274], [10.461, 7.627, 1.957], [2.454, 8.914, 4.553], [10.027, 5.395, 4.253], [3.331, 4.507, 2.842], [7.276, 3.583, 6.576], [4.868, 9.507, 10.479], [6.898, 6.399, 2.516], [1.252, 9.862, 7.947], [2.114, 0.925, 5.739], [7.337, 9.266, 1.081], [6.671, 1.169, 10.635], [6.323, 4.693, 8.825], [3.194, 0.74, 10.165], [9.687, 4.864, 7.537], [0.954, 2.664, 3.627], [0.405, 1.404, 8.619], [9.184, 10.558, 2.584], [6.095, 3.773, 3.295], [7.252, 6.139, 5.176], [10.282, 2.79, 6.454], [1.973, 6.714, 1.518], [1.575, 4.802, 6.338], [0.389, 3.672, 9.79], [4.798, 7.946, 8.187], [6.743, 1.185, 5.08], [8.794, 2.849, 3.941], [6.169, 0.429, 2.633], [8.656, 3.132, 9.56], [3.441, 1.69, 2.824], [5.616, 4.833, 0.671], [7.989, 7.435, 7.677], [6.683, 10.033, 8.472], [0.98, 6.185, 9.183], [10.27, 8.226, 9.646], [2.381, 7.491, 6.899], [3.726, 5.788, 9.554], [4.11, 10.769, 7.774], [5.365, 8.816, 3.559], [9.255, 10.751, 10.044], [10.434, 8.668, 4.647], [2.704, 8.21, 9.803]], "Sn": [[7.336, 6.002, 0.533], [8.099, 0.323, 0.954], [5.193, 0.401, 9.501], [4.647, 4.041, 9.819], [2.117, 3.149, 2.069], [10.212, 1.492, 3.192], [9.733, 3.798, 0.415], [5.248, 2.034, 3.799], [5.437, 9.434, 1.602], [8.974, 8.447, 6.062], [3.075, 9.04, 7.992], [1.901, 2.312, 9.787], [2.699, 0.056, 3.987], [9.84, 6.577, 8.541], [2.516, 5.669, 7.932], [8.393, 2.079, 5.722], [1.02, 7.605, 0.05]]}}, "structure_relaxed_by_dft": {"cubic_cell_side_angstrom": 10.762, "positions_angstrom": {"Ga": [[6.321, 7.335, 4.089], [0.084, 10.052, 9.379], [8.268, 10.732, 8.475], [0.448, 6.033, 2.747], [7.141, 3.018, 8.393], [10.582, 4.592, 5.835], [6.232, 10.298, 4.399], [4.377, 7.437, 10.236], [6.539, 8.21, 8.578], [5.091, 5.187, 2.443], [2.233, 0.027, 0.951], [10.386, 9.196, 2.838], [10.039, 3.049, 8.314], [1.174, 7.728, 5.44]], "In": [[3.254, 4.914, 4.926], [8.037, 4.773, 3.638], [3.196, 7.671, 2.993], [3.718, 1.828, 6.778], [0.314, 0.525, 6.592], [6.272, 5.421, 6.82]], "O": [[8.163, 1.561, 7.648], [6.347, 7.212, 10.108], [9.412, 9.891, 7.286], [5.332, 2.3, 8.643], [4.513, 0.315, 4.827], [0.927, 10.653, 2.928], [7.29, 8.868, 5.051], [1.277, 1.684, 0.895], [8.357, 4.609, 1.576], [0.913, 9.689, 0.284], [3.36, 9.853, 2.114], [0.484, 4.473, 1.631], [4.262, 3.053, 5.254], [4.655, 6.333, 3.983], [4.594, 7.44, 1.365], [9.306, 1.986, 1.345], [4.217, 5.344, 6.763], [9.697, 0.633, 5.023], [3.2, 3.341, 0.245], [10.437, 7.181, 6.628], [2.93, 3.304, 8.309], [1.717, 6.437, 4.143], [9.065, 5.787, 10.241], [10.354, 7.58, 1.936], [2.453, 8.915, 4.6], [10.023, 5.375, 4.235], [3.337, 4.532, 2.825], [7.26, 3.604, 6.542], [4.852, 9.462, 10.449], [6.886, 6.417, 2.517], [1.228, 9.77, 7.861], [2.097, 0.949, 5.72], [7.312, 9.225, 1.083], [6.61, 1.166, 10.603], [6.338, 4.697, 8.832], [3.164, 0.713, 10.158], [9.668, 4.821, 7.504], [0.959, 2.656, 3.624], [0.395, 1.308, 8.64], [9.135, 10.528, 2.581], [6.089, 3.804, 3.292], [7.302, 6.176, 5.179], [10.292, 2.738, 6.442], [1.944, 6.756, 1.52], [1.602, 4.753, 6.302], [0.393, 3.638, 9.746], [4.787, 7.903, 8.13], [6.73, 1.219, 5.055], [8.794, 2.862, 3.932], [6.168, 0.453, 2.599], [8.621, 3.103, 9.559], [3.437, 1.69, 2.791], [5.648, 4.815, 0.677], [7.936, 7.37, 7.651], [6.619, 10.027, 8.42], [0.986, 6.146, 9.159], [10.228, 8.209, 9.58], [2.385, 7.405, 6.876], [3.716, 5.753, 9.552], [4.061, 10.744, 7.75], [5.34, 8.819, 3.549], [9.187, 10.705, 10.035], [10.393, 8.642, 4.629], [2.693, 8.195, 9.761]], "Sn": [[7.349, 6.012, 0.542], [8.041, 0.334, 0.964], [5.138, 0.398, 9.472], [4.667, 4.029, 9.819], [2.126, 3.163, 2.071], [10.184, 1.489, 3.173], [9.711, 3.788, 0.414], [5.244, 2.059, 3.765], [5.414, 9.396, 1.597], [8.935, 8.38, 6.036], [3.063, 8.982, 7.927], [1.897, 2.286, 9.766], [2.691, 0.072, 3.991], [9.826, 6.533, 8.506], [2.526, 5.592, 7.917], [8.379, 2.086, 5.702], [1.006, 7.595, 0.015]]}}, "run_times": ["r²SCAN response to a field in our DFT code, 4 runs (98 to 101 atoms): 26 to 31 s each on one H100."]}